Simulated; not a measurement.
{"formula": "TiAs2O7", "space_group": "C2/c", "property": "point defect", "of": {"defect": "Mo on As's site"}, "method": {"name": "HSE06 supercell at one k-point, with the atoms held where r²SCAN left them after a search in PBEsol, and corrected for its size", "program": "VASP 6.6.1, with our DFT code for the band gap and the permittivities, and pydefect 0.10.1 for the correction", "known_error": "Twenty donors' levels were 0.13 eV from measured ones on average, but the eight deeper than 0.1 eV were 0.3 off and the worst 1.2."}, "notes": ["Charges from +1 to −3 were calculated, in a supercell of 80 atoms whose images lie 10.3 Å apart. There, at one mean-value k-point, away from Γ, VASP relaxed 21 defect structures with PBEsol, and then, with r²SCAN, the best at each charge that the defect held. A relaxation stops, often at its first step in the second functional, once it is predicted to gain under 4 meV more in the first or 8 meV in the second, and that gain is counted. One that runs out of steps may have up to 50 meV left. The size correction (after Kumagai and Oba) uses a static permittivity of 14 to 21 by axis.", "VASP then ran HSE06 on five of the defect's structures and on the perfect cell, with the atoms held. Those are the states that were stable in r²SCAN or might become so, with any other spin that lay lowest in PBEsol but that neither of the two could hold, and the hybrid hasn't tested any other charge. The valence-band top is the perfect cell's highest level, moved by r²SCAN's step from its k-point to the true top, and the gap of 4.6 eV is HSE06's by our DFT code.", "Only the nearest neighbours are listed, so longer bonds may be left out.", "The remaining notes are on the crystal's structure and ground state.", "In a wide-gap oxide of Ti, V, Nb, Ta, Mo or W, the gap in r²SCAN is typically 0 to 15% below the measured edge of absorption, by our tests."], "caution": "Some of these results are doubtful; see the notes after them.", "structure": {"cell": {"a": 6.903, "b": 7.973, "c": 9.459, "beta": 103.96}, "sites": [["Ti", "4a", 0, 0, 0], ["As", "8f", 0.1945, 0.3664, 0.1988], ["O", "4e", 0, 0.4716, 0.25], ["O", "8f", 0.1059, 0.1817, 0.13], ["O", "8f", 0.1296, 0.1607, 0.6466], ["O", "8f", 0.2408, 0.0086, 0.9228]], "relaxed_in": "r²SCAN", "starting_structure": "a measured one from the Crystallography Open Database"}, "values": {"host_band_gap_eV": 4.58, "stable_charges": null, "transition_levels": [{"charges": "+1/0", "above_valence_band_eV": 3.71, "below_conduction_band_eV": 0.87}, {"charges": "0/-2", "above_valence_band_eV": null, "below_conduction_band_eV": null}, {"charges": "-2/-3", "above_valence_band_eV": 4.45, "below_conduction_band_eV": 0.13}]}, "ground_state": {"method": "r²SCAN", "program": "our DFT code", "energy_above_hull_meV_per_atom": 0, "magnetic_order": "none"}, "notes_on_the_results": {"notes": ["At a charge of −1 it was run only without spin, between two states that have spin. So a lower state there may have been missed, and the level that skips it isn't settled.", "As the Fermi level rises through the gap, the defect's charge seems to go from +1 to 0, then −2, then −3. (+1/0) lies 3.71 eV above the valence-band top and 0.87 eV below the conduction-band bottom. (0/−2) isn't settled, and came out 3.91 eV above the valence-band top and 0.67 eV below the conduction-band bottom. It takes more than one electron at once (negative U), and there the charge −1 lies 0.25 eV higher. (−2/−3) lies 4.45 eV above the valence-band top and 0.13 eV below the conduction-band bottom.", "Counting from the valence-band top, the study from r²SCAN's energies, in the same gap, has (+1/0) at 3.76 eV; (0/−1) at 3.78 eV; (−1/−2) at 3.81 eV; (−2/−3) at 4.13 eV.", "At a charge of +1, it has 4 O at 1.74 to 1.86 Å, where As had 4 O at 1.66 to 1.75 Å. At a charge of 0, with one unpaired electron and 77% of the atoms' spin on one Mo, it has 4 O at 1.76 to 1.88 Å, where As had 4 O at 1.66 to 1.75 Å. At a charge of −2, with one unpaired electron and 78% of the atoms' spin on one Mo, it has 5 O at 1.81 to 2.00 Å, where As had 4 O at 1.66 to 1.75 Å, and lies 0.4 Å off the site, and one O atom has moved 0.9 Å towards the defect's site. At a charge of −3, it has 5 O at 1.70 to 2.01 Å, where As had 4 O at 1.66 to 1.75 Å, and lies 0.6 Å off the site, and one O atom has moved 1.0 Å off its site.", "At a charge of −3, HSE06 leaves a force of 1.2 eV/Å, net of any in the perfect cell, on an atom, so that state might gain up to some tenths of an eV by relaxing.", "Where Mo has a partly filled d or f shell, its levels are less sure, since its structures and spins come from semilocal functionals, and a hybrid too can misplace such a shell. That near the conduction-band bottom, and at so high a charge, (−2/−3) may not lie in the gap at all, given the error of the correction for the cell's size.", "In the study in r²SCAN, the last electron at a charge of −3 is bound hardly more deeply, if at all, than one that traps itself in the perfect crystal, which gains 0.45 eV with its self-interaction avoided. So it may belong or pass to the host, and that charge may not be stable. In such a compound of Ti, HSE06's gap may be too wide as well as too narrow, and the levels' depths err with it.", "Another form of this crystal is 5 meV per atom lower, so this one may be unstable to a distortion that this supercell can't hold."]}, "run_times": {"this_property": ["Our DFT code, r²SCAN single point (20 atoms, 45 k-points): 10 s on 4 vCPUs (AMD EPYC).", "Our DFT code, HSE06 single point with band energies (20 atoms, 30 k-points, bands at 3 k-points): 74 s on 16 vCPUs (AMD EPYC).", "Our DFT code, r²SCAN single point with band energies (20 atoms, 75 k-points, bands at 4 k-points): 29 s on 4 vCPUs (AMD EPYC).", "Our DFT code, r²SCAN DFPT Γ-point phonons, permittivity and Born charges with their ground state (20 atoms, 45 k-points, further k-points of its own for the field's response): 58 s on 16 vCPUs (AMD EPYC).", "pydefect, finite-size charge corrections, 26 runs: 2 to 3 s each on 4 vCPUs (AMD EPYC), summing to 70 s.", "Its runs, timed or not, include those on the perfect crystal, and the semilocal search for the defect's structures."]}}